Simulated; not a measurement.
{"what": "The passage of one B atom through monolayer h-BN with a four-atom hole (one N and its three neighbours) whose 6 rim atoms are replaced by O.", "series": ["Non-metal atoms through monolayer h-BN with a four-atom hole (one N and its three neighbours) whose 6 rim atoms are replaced by O (the atom changes)", "B atoms through openings in monolayer h-BN (the opening changes)"], "method": "Plane-wave PAW DFT in VASP 6.6.1, with Gaussian smearing of 0.01 eV, and a correction of the energy for the cell's dipole. Structures, and every value that names no other method, are from r²SCAN+rVV10 on Γ alone, at its own lattice constant. Structures, paths and vibrations are on quicker settings (450 eV, coarser grids and softer datasets), and the values under energies are single points at 500 eV. At each minimum and top the next lower total moment was tried too. So was the next higher, if the free guest and the empty sheet have that much, if moments were opposed, or if the gap for turning a spin was under 1.2 eV. Where a low-lying state had two or more unpaired electrons on separate atoms, one start with those opposed was tried as well. The values of HSE06+D3(BJ), rev-vdW-DF2, RPBE+D3(0) are single points at those structures, from r²SCAN+rVV10's lowest spin state and any of another total within 0.4 eV, and not their own minima or saddles. D3 is added by the library dftd3, with no three-body term. The periodic cell is neutral, with one guest, and the sheet free-standing, with no substrate or field. Spin is collinear, with no spin–orbit coupling. Energies are static, with no zero-point or thermal terms, except where they say so.", "search": "The learned potential PET-MAD-S 1.6 proposed the structures: it dropped the atom on up to ten spots of each face (or of one, where they're alike) and put it at 16 random places in the sheet, all within 3.1 Å of the defect's middle, and relaxed 1 way through, of which 1 had its minima relaxed in DFT. The minima and tops given here were then relaxed in r²SCAN+rVV10, with every atom free and the cell fixed, by our own optimiser. A hop's images were roughly relaxed across it, each with a spring to its proposed place, and its saddle was then converged with no spring. A saddle's order was tested only in the guest's own vibrations. The atom was also dropped into the widest channel in r²SCAN+rVV10 itself, and straight over the potential's best landing if that lay within the sheet and no other drop had reached it. The potential disfavours an unbonded atom, so DFT also tried it in the widest straight channel, which promised no lower way. The path is the lowest over all those hops, which may be joined through copies by symmetry. Hops that looked far lower than the highest weren't climbed. No path was tried on which the atom stays behind in place of one of the sheet's, or carries one away, so a lower route may exist.", "lab_check": "This kind missed its only measured barrier: r²SCAN+rVV10 gives 4.2 eV for H through flat graphene, four times the 1.0 eV that one lab infers for it (Sun et al., arXiv:1912.09220), perhaps of another process. H's binding to graphene is within 3% of a value inferred from its lifetime on graphite, and Si's bond in graphene's vacancy within 4% of its imaged length. Six of seven observed sites or moments are right. The exception is H on h-BN, which is seen on B in a thin film, and here rests unbonded. Nothing is checked for the chalcogenides, or for a barrier at a defect.", "known_errors": "The search can miss a lower path or minimum. Two random cases that were searched again, harder and from another seed, gave the same within 1 meV, which is too few to say how often. The cell's size is still untested for atoms. The other functionals are at the main one's lattice constant, so part of their spread is strain. In graphene and h-BN, RPBE gains about 0.8 eV for each Å by which the sheet's bonds lengthen in all, which can be most of a low barrier, and rev-vdW-DF2 a third of that. ", "definitions": "A minimum counts if the guest has pulled none of the sheet's atoms from its place and lies within 3.9 Å of the defect's axis, or else only where no other was found. A landing is the lowest such one that an atom dropped from that side relaxed into, which can lie within the sheet, or any lower one on the paths at over 0.5 Å from the middle on that side, if the way from there has the same top. A barrier is the path's top over that landing, so it leaves out the energy to get away again afterwards. The binding energy is the free atom's and the empty sheet's, less that of the deepest minimum that counts, which needn't lie on the path. A height is over the sheet's middle plane, as that lies about the atom. ", "empty_sheet": {"cell": "B33O6N29", "lattice_constant_A": 2.498, "faces_are_alike": true, "widest_straight_channel_radius_to_the_nuclei_A": 2.55, "buckling_A": 0.01, "cell_moment_muB": 0, "gap_between_the_cells_levels_at_Γ_eV": {"r²SCAN+rVV10": 5.37, "HSE06+D3(BJ)": 5.85}, "about": "It was relaxed from the lowest form that an earlier search, in our DFT code, had found from starts near the plain cut. One whose atoms have hopped to other sites could be lower.", "largest_move_as_the_opening_relaxed_A": 0.1}, "free_atom_moment_muB": {"r²SCAN+rVV10": 1.0, "HSE06+D3(BJ)": 1.0, "rev-vdW-DF2": 1.0, "RPBE+D3(0)": 1.0}, "outcome": "The top lies outside the sheet, so the barrier is that of getting off the landing, and not the opening's own. The atom passes that with no covalent bond, and its highest image there lies at about -0.12 eV from the free atom, in r²SCAN+rVV10 on the quicker settings. The guest is one of the sheet's own elements, so it can fill an empty site, or change places with one of the sheet's atoms. Only its own passage was searched, and such an exchange may be far easier, so no rate is given.", "energies": {"barrier_from_above_eV": {"r²SCAN+rVV10": 2.37, "HSE06+D3(BJ)": 2.33, "rev-vdW-DF2": 2.38, "RPBE+D3(0)": 2.43}, "binding_energy_eV": {"r²SCAN+rVV10": 2.51, "HSE06+D3(BJ)": 2.43, "rev-vdW-DF2": 2.47, "RPBE+D3(0)": 2.45}, "top_over_the_free_atom_eV": {"r²SCAN+rVV10": -0.13, "HSE06+D3(BJ)": -0.1, "rev-vdW-DF2": -0.09, "RPBE+D3(0)": -0.02}, "deepest_minimum_over_an_adatom_on_the_perfect_sheet_eV": {"r²SCAN+rVV10": -1.87, "HSE06+D3(BJ)": -1.84, "rev-vdW-DF2": -1.81, "RPBE+D3(0)": -1.88}, "top_over_an_adatom_on_the_perfect_sheet_eV": {"r²SCAN+rVV10": 0.5, "HSE06+D3(BJ)": 0.49, "rev-vdW-DF2": 0.57, "RPBE+D3(0)": 0.55}}, "the_guest's_vibrations_per_cm": {"about": "Harmonic, and negative where imaginary. The sheet is held still, so the top's lowest, which is taken as the one along the path, can be real. Those under about 100, or 200 for H, are within the noise.", "at_the_landing_from_above": [306, 469, 1206], "at_the_top": [-100, 112, 125]}, "what_zero_point_energy_would_add_to_the_barrier_eV": -0.11, "landing_from_above": {"nearest_neighbours_A": {"O": [1.32], "B": [1.65]}, "moment_in_the_guest's_paw_sphere_muB": 0.3, "guest_bader_charge_e": 0.7, "largest_move_of_a_sheet_atom_A": 2.24, "sheet_bonds_opened": ["B–O from 1.38 to 2.73 Å"], "cell_moment_muB": {"r²SCAN+rVV10": 1.0, "HSE06+D3(BJ)": 1.0, "rev-vdW-DF2": 1.0, "RPBE+D3(0)": 1.0}, "gap_between_the_cells_levels_at_Γ_eV": {"r²SCAN+rVV10": 2.1, "HSE06+D3(BJ)": 2.7}}, "top_of_the_path": {"height_A": 0.96, "nearest_neighbours_A": {"O": [2.55, 2.56, 2.74, 2.75], "B": [2.98]}, "moment_in_the_guest's_paw_sphere_muB": 0.4, "guest_bader_charge_e": -0.01, "largest_move_of_a_sheet_atom_A": 0.04, "cell_moment_muB": {"r²SCAN+rVV10": 1.0, "HSE06+D3(BJ)": 1.0, "rev-vdW-DF2": 1.0, "RPBE+D3(0)": 1.0}, "gap_between_the_cells_levels_at_Γ_eV": {"r²SCAN+rVV10": 1.53, "HSE06+D3(BJ)": 1.91}, "energy_of_deforming_the_sheet_alone_eV": 0.01}, "held_in_the_widest_channel": {"about": "In r²SCAN+rVV10 on the quicker settings, with the atom held at the height at which that is narrowest, and all else roughly relaxed on a spring. It needn't be a minimum or a saddle.", "over_the_free_atom_eV": -0.15}, "path": {"about": "From above to below, in r²SCAN+rVV10 on the quicker settings. Energies count from the landing from above, and the images' include the smearing's entropy. Images are only roughly relaxed, on springs, and can lie a few per cent over a saddle. Of two humps in a hop that mirror each other only one was climbed.", "steps": [{"minimum_eV": 0.0, "height_A": 1.11, "nearest_neighbours_A": {"O": [1.32], "B": [1.65]}}, {"hop": "climbed", "top_eV": "at one of its ends", "images_height_A": [1.11, 1.25, 1.15, 1.49, 1.71], "images_eV": [0.0, 0.32, 1.01, 2.03, 2.14], "images_cell_moment_muB": [1.0, 1.0, 1.0, 1.0, 1.0]}, {"minimum_eV": 2.14, "height_A": 1.71, "nearest_neighbours_A": {"O": [2.23, 2.23]}}, {"hop": "climbed", "top_eV": 2.36, "images_height_A": [1.71, 1.45, 1.24, 1.0, 0.96, 0.38, -0.0, -0.37, -0.71, -0.99, -1.25, -1.45, -1.71], "images_eV": [2.14, 2.19, 2.28, 2.37, 2.36, 2.36, 2.35, 2.36, 2.38, 2.37, 2.28, 2.19, 2.14], "images_cell_moment_muB": [1.0, 1.0, 1.0, 1.0, 1.0, 1.0, 1.0, 1.0, 1.0, 1.0, 1.0, 1.0, 1.0]}, {"minimum_eV": 2.14, "height_A": -1.71, "nearest_neighbours_A": {"O": [2.23, 2.23]}}, {"hop": "a copy of another by symmetry", "top_eV": "at one of its ends", "images_height_A": [-1.71, -1.49, -1.15, -1.25, -1.11], "images_eV": [2.14, 2.03, 1.01, 0.32, 0.0], "images_cell_moment_muB": [1.0, 1.0, 1.0, 1.0, 1.0]}, {"minimum_eV": 0.0, "height_A": -1.11, "nearest_neighbours_A": {"O": [1.32], "B": [1.65]}}], "crosses_this_far_from_the_axis_A": 0.0}, "structures": {"about": "Cartesian positions in Å, from r²SCAN+rVV10, of the guest and then of 24 of the sheet's atoms about its way.", "cell": [[14.99, 0.0, 0.0], [-7.495, 12.982, 0.0], [0.0, 0.0, 14.0]], "empty": ["B -2.44 2.88 0.00", "O -1.20 2.25 0.00", "N -2.49 4.33 0.00", "B 1.27 -3.55 0.00", "O 1.35 -2.17 0.00", "O 2.55 -0.08 0.00", "B 0.00 2.92 0.00", "O 1.20 2.25 0.00", "N 0.00 4.36 0.00", "B 2.53 -1.46 0.00", "N 3.77 -2.18 0.00", "B 3.71 0.67 0.00", "B 2.44 2.88 0.00", "N 3.69 2.13 0.00", "N 2.49 4.33 0.00", "N -4.99 -0.01 0.00", "N -3.77 -2.18 0.00", "B -3.71 0.67 0.00", "O -2.55 -0.08 0.00", "N -3.69 2.13 0.00", "B -1.27 -3.55 0.00", "N 0.00 -4.26 0.00", "B -2.53 -1.46 0.00", "O -1.35 -2.17 0.00"], "landing_from_above": ["B -1.71 2.23 1.76", "B -2.66 2.85 0.57", "O -0.44 2.39 2.10", "N -2.54 4.30 0.39", "B 1.26 -3.55 -0.12", "O 1.34 -2.16 -0.16", "O 2.54 -0.08 -0.18", "B 0.31 3.00 1.09", "O 1.42 2.30 0.72", "N 0.03 4.32 0.57", "B 2.52 -1.46 -0.16", "N 3.76 -2.19 -0.13", "B 3.71 0.67 -0.16", "B 2.53 2.90 0.20", "N 3.71 2.13 -0.10", "N 2.51 4.34 0.09", "N -5.03 -0.01 -0.19", "N -3.79 -2.17 -0.12", "B -3.77 0.68 -0.04", "O -2.59 -0.06 0.04", "N -3.78 2.13 0.01", "B -1.29 -3.53 -0.09", "N -0.02 -4.24 -0.12", "B -2.56 -1.44 -0.03", "O -1.38 -2.15 -0.02"], "top_of_the_path": ["B -0.20 0.13 0.97", "B -2.44 2.88 0.00", "O -1.20 2.26 -0.02", "N -2.49 4.33 -0.01", "B 1.28 -3.55 0.02", "O 1.35 -2.17 0.04", "O 2.56 -0.09 0.04", "B 0.00 2.93 -0.02", "O 1.20 2.26 -0.01", "N 0.00 4.36 -0.03", "B 2.53 -1.46 0.03", "N 3.77 -2.18 0.01", "B 3.72 0.67 0.02", "B 2.44 2.88 0.00", "N 3.69 2.13 0.02", "N 2.49 4.33 -0.01", "N -4.99 -0.01 0.00", "N -3.78 -2.18 -0.03", "B -3.72 0.67 0.00", "O -2.56 -0.09 -0.01", "N -3.68 2.13 0.01", "B -1.28 -3.56 0.00", "N 0.00 -4.26 0.02", "B -2.54 -1.47 -0.01", "O -1.36 -2.17 0.00"]}, "run_times": ["r²SCAN+rVV10 relaxations of the perfect sheet's unit in VASP, at eight lattice constants (2 atoms): 412 s on 8 vCPUs (AMD EPYC).", "r²SCAN+rVV10 relaxation in VASP, with any trials of other spin states, 6 runs (68 to 69 atoms): 237 to 8,963 s each on 16 vCPUs (AMD EPYC, Intel Xeon).", "a search for resting places and paths, by the learned potential PET-MAD-S 1.6 (69 atoms): 110 s on 8 vCPUs (Intel Xeon).", "r²SCAN+rVV10 relaxation of one image across its path, in VASP, 22 runs (69 atoms): 456 to 4,127 s each on 16 vCPUs (AMD EPYC, Intel Xeon).", "r²SCAN+rVV10 search for a saddle in VASP, with the guest's vibrations and any trials of other spin states there, 2 runs (69 atoms): 4,121 to 7,900 s each on 16 vCPUs (AMD EPYC, Intel Xeon).", "single points in VASP, with any trials of other spin states, by r²SCAN+rVV10, rev-vdW-DF2, RPBE+D3(0), 3 runs (68 to 69 atoms): 576 to 1,143 s each on 16 vCPUs (AMD EPYC).", "single points in VASP, with any trials of other spin states, by r²SCAN+rVV10, HSE06+D3(BJ), 3 runs (68 to 69 atoms): 384 to 772 s each on 32 vCPUs (AMD EPYC, Intel Xeon).", "single points in VASP, with any trials of other spin states, by r²SCAN+rVV10 (68 atoms): 206 s on 16 vCPUs (Intel Xeon).", "the guest's vibrations by finite differences, in r²SCAN+rVV10, in VASP (69 atoms): 1,084 s on 16 vCPUs (Intel Xeon).", "single points in VASP, with any trials of other spin states, by r²SCAN+rVV10, rev-vdW-DF2, RPBE+D3(0) (1 atoms): 561 s on 8 vCPUs (AMD EPYC).", "single points in VASP, with any trials of other spin states, by r²SCAN+rVV10, HSE06+D3(BJ) (1 atoms): 207 s on 8 vCPUs (AMD EPYC).", "single points in VASP, with any trials of other spin states, by r²SCAN+rVV10 (1 atoms): 112 s on 8 vCPUs (AMD EPYC)."]}